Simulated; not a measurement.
{"formula": "Cu2Pd3O8", "space_group": "C2/m", "property": "refractive index and optical absorption", "method": {"name": "r²SCAN by independent particles, moved to HSE06's gap, without excitons, local fields, phonons or spin–orbit coupling", "program": "dft", "known_error": "We have no test on magnets, and in our tests on 54 other crystals with direct gaps over 1.2 eV, it missed the refractive index measured below the gap by 3% on average."}, "notes": ["The onsets share the error of HSE06's gap. In our tests on nine magnetic oxides of copper, HSE06's gap was always wider than the measured one, by 1.4 eV on average.", "Coordinates of k are in the reciprocal axes of the conventional cell.", "The remaining notes are on the crystal's structure and ground state.", "r²SCAN binds monovalent Cu in oxides too weakly against divalent Cu and the metal, by about 0.1 eV for each Cu atom in our test against measurement. So it makes Cu₂O unstable against CuO and Cu, though the real one is stable.", "r²SCAN can choose the wrong magnetic order, or give one to a crystal that really has none."], "caution": "Some of these results are doubtful; see the notes after them.", "values": {"refractive_index_at_long_wavelengths": 2.91, "electronic_permittivity": 8.49, "refractive_index_at_589_nm": 3.32, "refractive_index_at_589_nm_by_polarisation": {"at 14° from a": 3.11, "at 25° from c": 3.35, "along b": 3.48}, "birefringence_at_long_wavelengths": 0.235, "birefringence_at_589_nm": 0.371, "abbe_number": null, "onset_of_direct_absorption_at_1_per_μm_eV": 2.36, "onset_above_band_gap_eV": 0.25, "onset_of_direct_absorption_at_10_per_μm_eV": 2.39, "direct_absorption_at_589_nm_per_μm": 0, "efficiency_of_an_ideal_solar_cell_0.5_μm_thick_by_direct_absorption_percent": 13.3}, "structure": {"cell": {"a": 9.577, "b": 5.848, "c": 5.211, "beta": 100.85}, "sites": [["Cu", "4i", 0.2874, 0, 0.9378], ["Pd", "2a", 0, 0, 0], ["Pd", "4h", 0, 0.2531, 0.5], ["O", "4i", 0.1083, 0, 0.3631], ["O", "4i", 0.3927, 0, 0.6281], ["O", "8j", 0.1267, 0.2303, 0.86]], "relaxed_in": "r²SCAN", "starting_structure": "a calculated one from the Alexandria database"}, "ground_state": {"method": "r²SCAN", "program": "dft", "energy_above_hull_meV_per_atom": 45, "magnetic_order": "antiferromagnetic"}, "notes_on_the_results": {"notes": ["Every transition is moved up by 1.85 eV, which makes the least direct gap 2.36 eV, as in HSE06. The band gap in HSE06 is 2.11 eV, and without phonons nothing is absorbed between the two.", "The transition across r²SCAN's least direct gap, at a point near k = (0.65, 0.43, −0.06), is weak: its Kane energy 2|p|²/m is 0.02 eV, as a mean over polarisations. No transition at that point up to 3.0 eV higher has a mean Kane energy of 1 eV. But absorption is strong just above that gap, so the transition across the least direct gap doesn't describe the edge.", "The polarisations' onsets lie close together: their spread, from where one reaches 1 per μm to where all do, is 0.01 eV.", "Up to 9 eV, the mean ε₂, smoothed by 0.1 eV, has a peak of 14 at 4.6 eV.", "The mean index rises by 0.1294 from 656 to 486 nm, for an Abbe number of 18.0, which doesn't count, since the crystal absorbs at or near those wavelengths.", "Sunlight (AM1.5G) offers 12.3 mA/cm² above the band gap of 2.11 eV, of which a film 500 nm thick on a mirror, with no reflection at its front, absorbs 8.1 by direct transitions. With only the radiative loss of a perfect absorber with that gap, a film's efficiency would be 13.3%. That is as uncertain as the absorption near the edge.", "The shift exceeds the gap that it corrects, so the strength of the absorption near the edge is uncertain. Where that absorption is strong, the index is uncertain too, even at long wavelengths. In a magnet one shift for all transitions is crude, and those within an ion's own shell, which colour many such crystals, are missing.", "The remaining notes are on the crystal's structure and ground state.", "Without a U, the gap in r²SCAN of a compound with moments on an open d shell can be several times too narrow."]}, "run_times": {"this_property": ["HSE06 single point with band energies (13 atoms, 50 k-points, bands at 8 k-points, spin-polarised): 47 s on 16 vCPUs (AMD EPYC).", "r²SCAN single point with independent-particle optics (13 atoms, 288 k-points, 144-point k-mesh for the optics, 120 bands, k·p interpolation between the k-points, spin-polarised): 54 s on 16 vCPUs (AMD EPYC).", "r²SCAN single point with independent-particle optics (13 atoms, 288 k-points, 1 k-point for the optics, 32 empty bands, spin-polarised): 59 s on 16 vCPUs (AMD EPYC).", "Together these used 43 vCPU-minutes."]}}